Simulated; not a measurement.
{"formula": "Ca2IrInC", "space_group": "P4/mmm", "property": "band gap", "method": {"name": "HSE06, without phonons or spin–orbit coupling", "program": "dft", "known_error": "In our tests HSE06 closed several narrow gaps, of up to 0.3 eV, and an optical one of 0.75 eV. A zero can also be false where the real crystal has a lower symmetry."}, "values": {"band_gap_eV": 0.0, "band_gap_with_spin_orbit_eV": null}, "structure": {"cell": {"a": 5.136, "c": 3.871}, "sites": [["Ca", "2e", 0, 0.5, 0.5], ["Ir", "1a", 0, 0, 0], ["In", "1c", 0.5, 0.5, 0], ["C", "1b", 0, 0, 0.5]], "relaxed_in": "r²SCAN", "starting_structure": "a calculated one from the Alexandria database"}, "ground_state": {"method": "r²SCAN", "program": "dft", "energy_above_hull_meV_per_atom": 47, "band_gap_eV": 0.0, "band_gap_with_spin_orbit_eV": 0.0, "magnetic_order": "none"}, "notes_on_the_results": {"notes": ["HSE06 with spin–orbit coupling wasn't run, since so plain a metal would have no gap with it either."]}, "run_times": {"this_property": ["HSE06 single point with band energies (5 atoms, 224 k-points, bands at 7 k-points): 16 s on 16 vCPUs (AMD EPYC)."]}}